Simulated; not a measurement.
{"formula": "Ti8MnAl2", "space_group": "Immm", "property": "magnetic ground state among collinear orders", "method": {"name": "r²SCAN", "program": "dft", "known_error": "On metals of V to Ni other than oxides and halides in our tests, it told rightly whether a magnet has a net moment or is an antiferromagnet in 82 of 96, made strong magnets' net moments 14% too large on average, and gave moments to 13 of 22 that have no magnetic order. Its competing phases and elements may have used any of our builds. Put on one zero, their energies agreed within 0.13 meV per atom in nine of ten, but about one magnetic run in fifty ended in another state."}, "notes": ["The moments are spins alone, and a site's is that within a sphere whose radius is about 0.4 of its atom's shortest bond.", "A label such as Ti1 counts that element's sites, in the structure's order.", "Plain r²SCAN's moments in the antiferromagnetic metals that we tested were about right where the measured ones are large, but 1 to 2 μB too high where those are about 2 μB or less. Plain r²SCAN also gives moments, small or large, to many metals that have no magnetic order."], "caution": "Some of these results are doubtful; see the notes after them.", "values": {"magnetic_order": "antiferromagnetic", "kind_of_order_is_decided_in_this_method": true, "net_moment_μB_per_formula_unit": 0.0, "site_moments_μB": {"Ti1": [0.53, -0.53], "Ti2": [0.89, -0.89], "Ti3": [0.26, -0.26], "Mn": [0.97, -0.97]}, "list_of_orders": [{"order": "the ground state's order (spins opposed in all of the Mn–Ti3 pairs at 2.33 Å, all of the Mn–Ti1 pairs at 2.78 Å, none of the Ti3–Ti3 pairs at 2.79 Å, all of the Mn–Ti2 pairs at 3.27 Å and none at 5.16 Å)", "energy_meV_per_magnetic_atom": -26}, {"order": "spins opposed in all of the Mn–Ti3 pairs at 2.33 Å, all of the Mn–Ti1 pairs at 2.78 Å, all of the Ti3–Ti3 pairs at 2.79 Å, all of the Mn–Ti2 pairs at 3.27 Å and half at 5.16 Å", "energy_meV_per_magnetic_atom": -23}, {"order": "spins opposed in all of the Mn–Ti1 pairs at 2.78 Å, all of the Mn–Ti2 pairs at 3.27 Å and all at 5.16 Å (0.5 μB on only half of the Ti and 0.7 μB on Mn)", "energy_meV_per_magnetic_atom": 0}]}, "structure": {"cell": {"a": 4.599, "b": 6.005, "c": 13.09}, "sites": [["Ti", "4g", 0, 0.2621, 0], ["Ti", "4i", 0, 0, 0.1774], ["Ti", "8l", 0, 0.2329, 0.3704], ["Mn", "2b", 0, 0.5, 0.5], ["Al", "4j", 0.5, 0, 0.3118]], "relaxed_in": "r²SCAN", "starting_structure": "a calculated one from the Alexandria database"}, "ground_state": {"method": "r²SCAN", "program": "dft", "energy_above_hull_meV_per_atom": 58}, "notes_on_the_results": {"notes": ["By their coarse meshes of k-points, the list's energies can be several meV off.", "Spins are opposed in all of the Mn–Ti1 pairs at 2.79 Å and in none of the Ti1–Ti2 pairs at 2.81 Å. The spins form alternating (100) layers, 2.3 Å apart.", "This is the lowest state found from 27 collinear starts. The list's distances and energies, per magnetic atom, are from rougher runs with fewer k-points, on the structure relaxed from parallel spins. With the two compared states relaxed and with the full k-points, this state lies 26 meV per magnetic atom below the state that parallel spins led to. Some spins of a parallel start turned over by themselves, so there is no relaxed parallel state to compare with. The list leaves out further states, from +13.0 up. The atoms that count as magnetic here are half of the Ti and all of the Mn."]}}